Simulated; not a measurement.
{"formula": "CrPSe2S2", "space_group": "C2/m", "property": "band gap and magnetic moments under pressure", "method": {"name": "r²SCAN+rVV10, from cells of slightly less and more volume with the shape and atoms relaxed, at 0 K", "program": "dft", "known_error": "In our tests of r²SCAN on nine mostly stiff crystals without moments, the gap's dE/d ln V was on average 1.0 eV from the measured one and its dE/dP 7 meV per GPa, though a soft crystal's error per GPa can be many times that, and those tests say nothing of a magnet's slopes."}, "notes": ["Its molecules, chains or layers are only weakly bound to one another, so the modulus, and any slope per GPa, is rough.", "The remaining notes are on the crystal's structure and ground state.", "Without a U, the gap in r²SCAN+rVV10 of a compound with moments on an open d shell can be several times too narrow.", "r²SCAN+rVV10 can choose the wrong magnetic order, or give one to a crystal that really has none."], "caution": "The crystal's structure or ground state is in some doubt; see the notes after the results.", "values": {"gap_slope_with_pressure_meV_per_GPa": -72.9, "gap_slope_with_log_volume_eV": 1.68, "least_direct_gap_slope_with_log_volume_eV": 1.68, "log_moment_slope_with_log_volume": 0.14, "hydrostatic_bulk_modulus_GPa": 23.0}, "structure": {"cell": {"a": 11.099, "b": 7.341, "c": 6.447, "beta": 91.85}, "sites": [["Cr", "4g", 0, 0.2468, 0], ["P", "4i", 0.2056, 0, 0.8374], ["Se", "8j", 0.1331, 0.2459, 0.6927], ["S", "4i", 0.1278, 0, 0.1295], ["S", "4i", 0.394, 0, 0.8208]], "relaxed_in": "r²SCAN+rVV10", "starting_structure": "a calculated one, made by putting other elements into a structure from the Materials Project or the Crystallography Open Database and relaxing it with the learned potential PET-OMat"}, "ground_state": {"method": "r²SCAN+rVV10", "program": "dft", "energy_above_hull_meV_per_atom": 22, "band_gap_eV": 0.79, "magnetic_order": "antiferromagnetic"}, "notes_on_the_results": {"notes": ["With 2% less and more volume (steps of 0.02 in ln V), and the shape and atoms relaxed, in the same magnetic order, the pressure changes by +0.51 and −0.41 GPa, which is a bulk modulus of 23.0 GPa. Each 1% of volume changes a by 0.03%, b by 0.18% and c by 0.79%, and the angles too.", "The r²SCAN+rVV10 gap changes by −33 meV when squeezed and by +34 meV when stretched, so dE/d ln V is 1.68 eV and dE/dP is −72.9 meV per GPa.", "The gap stays direct, so the least direct gap has nearly the same slope.", "The integral of the spin density's size, which is 0.59 μB per atom, changes by −0.28% when squeezed and by +0.26% when stretched, so d ln m/d ln V is 0.14.", "The remaining notes are on the crystal's structure and ground state.", "The crystal lies 22 meV per atom above another structure of this formula, one from OQMD in space group C2/m too but with its atoms arranged differently."]}, "run_times": {"this_property": ["r²SCAN+rVV10 relaxation in a fixed cell, 7 runs (24 atoms, 75 k-points, spin-polarised): from 31 s (3 steps) to 57 s (6 steps) on 16 vCPUs (AMD EPYC), summing to 5.1 min.", "r²SCAN+rVV10 single point with band energies, 3 runs (24 atoms, 75 k-points, spin-polarised): from 30 s (bands at 37 k-points) to 33 s (bands at 45 k-points) on 16 vCPUs (AMD EPYC), summing to 95 s.", "Together these used 1.8 vCPU-hours."]}}